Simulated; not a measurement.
{"title": "P in place of Si, by its depth in Si(001)-2×1, with its top layer of Ge", "sort": "surface segregation", "process": "epitaxy on Si from the vapour, or its doping, pretreatment or contamination", "equation": "P (deep) + Si (shallow) → P (shallow) + Si (deep)", "surface": "Si(001)-2×1, with its top layer of Ge: rows of dimers, eight to a cell. It is clean.", "series": [{"series": "surface segregation, as the top layers change (dopant: P; crystal: Si; face: (001)-2×1; cover: none)", "what_changes": "the top layers", "here": "with its top layer of Ge, where the dopant replaces only Si, whose outermost layer is the buried second one"}, {"series": "surface segregation, as the dopant changes (crystal: Si; face: (001)-2×1; cover: none; top layers: with its top layer of Ge; where the dopant replaces only Si, whose outermost layer is the buried second one)", "what_changes": "the dopant", "here": "P"}], "method": {"slab": "The slab has 14 atomic layers, and was built at the bulk's r²SCAN+rVV10 lattice constants. Its lowest two layers are held, as is the underside's ending of H. The top's reconstruction and cover were chosen, and weren't tested against others. The dopant was relaxed from the lattice's sites. No other form, such as an interstitial, was searched for. For this record DFT relaxed all but the 64 held atoms of the slab's 256 (Ge₁₆Si₂₀₇PH₃₂), in a periodic cell of 15.37 by 15.37 Å at 90° (2.36 nm²) that is 32.5 Å high.", "dft": "Plane-wave PAW DFT in our DFT code, with a cutoff of 510 eV (around which the plane waves fade out), the single k-point (0.25, 0.25), Gaussian smearing of 0.02 eV and a dipole correction. Structures were converged on r²SCAN+rVV10's own forces, to 0.03 eV/Å unless a doubt says otherwise, by our optimiser, in which a learned potential only chooses the next point. Each energy is then a single point with a search for lower electronic states, magnetic ones included. The values in HSE06-D3(BJ), rev-vdW-DF2 and RPBE are such single points on r²SCAN+rVV10's structures, and not those methods' own minima or saddles. RPBE has no dispersion term, so can put a state that dispersion binds, as it does a large adsorbed molecule, far too high. The values on a finer k-mesh are single points on the same structures.", "search": "Each slab was relaxed by DFT from the built lattice, with no search for rebuilt forms, so a lower form may exist.", "warnings": "The optimiser's points go through the program's interface for dynamics, which can warn of a trajectory's energy whenever the search jumps to an unrelated structure. A real change of electronic state at a given structure shows against its single point, and is then listed as a doubt."}, "known_errors": ["This sort of step missed our check against measurements. Against 6 measured segregation enthalpies on Si(001) and Ge(001), r²SCAN+rVV10 was off by 0.29 eV on average (53% of their mean size), and too low in 4. On the same structures the error was 0.30 eV (53%) in HSE06-D3(BJ), 0.26 eV (47%) in rev-vdW-DF2, 0.28 eV (51%) in RPBE. Of 9 differences over 0.3 eV between those cases, r²SCAN+rVV10 had the right sign in 8, and was off by 0.39 eV (72%) on average. The references are all one laboratory's, from growth that may not have reached equilibrium, and no compound was checked.", "On our structures, mostly of non-metals, VASP's single points repeated 133 of r²SCAN+rVV10's barriers to 0.008 eV on average (1% of their mean size), and 159 reaction energies to 0.012 eV (1%). A finer k-mesh moved such values by under 0.01 eV on average (under 1%), and by 0.17 eV at most.", "Segregation energies can depend more on the k-mesh than that average, where the dopant gives a carrier. A dopant can also give its carrier to the surface's own states, and its energy then needn't have levelled off by the deep reference's layer.", "Energies are electronic ones, extrapolated to no smearing, with no zero-point, thermal or entropy terms and no spin–orbit coupling. They hold for this slab and coverage, and the slab's size wasn't varied for this case."], "doubts": ["Some of these results are doubtful; see the notes after them."], "values": [{"quantity": "segregation energy to the second atomic layer", "definition": "The neutral slab's energy with the P atom there, less that with it in the ninth atomic layer, so it's negative where the shallower site is favoured. There is one P atom to 236 Å² of the face, so neither state is the dilute bulk's. A state whose carrier was spread out was also relaxed from the structure and moments of one in which it's trapped.", "eV": {"r²SCAN+rVV10": -0.53, "HSE06-D3(BJ)": -0.61, "rev-vdW-DF2": -0.49, "RPBE": -0.55, "r²SCAN+rVV10 on a finer k-mesh": -0.45}, "agreement": "The slab's 3 methods with dispersion agree on the sign, and span 0.12 eV, or 23% of r²SCAN+rVV10's value. RPBE, without dispersion, has the same sign as r²SCAN+rVV10."}, {"quantity": "segregation energy to the third atomic layer (between the dimer rows)", "definition": "As for the value before, at this site.", "eV": {"r²SCAN+rVV10": -0.08, "HSE06-D3(BJ)": -0.1, "rev-vdW-DF2": -0.1, "RPBE": -0.1, "r²SCAN+rVV10 on a finer k-mesh": -0.08}, "agreement": "The slab's 3 methods with dispersion agree on the sign, and span 0.02 eV. RPBE, without dispersion, has the same sign as r²SCAN+rVV10."}, {"quantity": "segregation energy to the third atomic layer (under a dimer row)", "definition": "As for the value before, at this site.", "eV": {"r²SCAN+rVV10": -0.45, "HSE06-D3(BJ)": -0.47, "rev-vdW-DF2": -0.4, "RPBE": -0.39, "r²SCAN+rVV10 on a finer k-mesh": -0.43}, "agreement": "The slab's 3 methods with dispersion agree on the sign, and span 0.07 eV, or 16% of r²SCAN+rVV10's value. RPBE, without dispersion, has the same sign as r²SCAN+rVV10."}, {"quantity": "segregation energy to the fourth atomic layer (between the dimer rows)", "definition": "As for the value before, at this site.", "eV": {"r²SCAN+rVV10": -0.11, "HSE06-D3(BJ)": -0.12, "rev-vdW-DF2": -0.12, "RPBE": -0.12, "r²SCAN+rVV10 on a finer k-mesh": -0.11}, "agreement": "The slab's 3 methods with dispersion agree on the sign, and span 0.01 eV, or 9% of r²SCAN+rVV10's value. RPBE, without dispersion, has the same sign as r²SCAN+rVV10."}, {"quantity": "segregation energy to the fourth atomic layer (under a dimer row)", "definition": "As for the value before, at this site.", "eV": {"r²SCAN+rVV10": -0.44, "HSE06-D3(BJ)": -0.47, "rev-vdW-DF2": -0.38, "RPBE": -0.38, "r²SCAN+rVV10 on a finer k-mesh": -0.44}, "agreement": "The slab's 3 methods with dispersion agree on the sign, and span 0.09 eV, or 20% of r²SCAN+rVV10's value. RPBE, without dispersion, has the same sign as r²SCAN+rVV10."}, {"quantity": "segregation energy to the sixth atomic layer", "definition": "As for the value before, at this site.", "eV": {"r²SCAN+rVV10": -0.13, "HSE06-D3(BJ)": -0.14, "rev-vdW-DF2": -0.12, "RPBE": -0.12, "r²SCAN+rVV10 on a finer k-mesh": -0.13}, "agreement": "The slab's 3 methods with dispersion agree on the sign, and span 0.02 eV, or 15% of r²SCAN+rVV10's value. RPBE, without dispersion, has the same sign as r²SCAN+rVV10."}], "notes": ["HSE06-D3(BJ)'s values are less sure, since the program warned of the state “P in the third atomic layer (between the dimer rows)”, the state “P in the third atomic layer (under a dimer row)”, the state “P in the fourth atomic layer (between the dimer rows)”, the state “P in the fourth atomic layer (under a dimer row)”, the state “P in the sixth atomic layer” and the state “P in the ninth atomic layer” (gap may close)."], "states": {"about": "All of these are r²SCAN+rVV10's, unless a key names another method. An atom's number is its place in the cell, and a bonded neighbour is any atom within about 1.3 times the sum of the covalent radii, which at a saddle can be a mere contact. Bader's charges are left out where their basins were doubtful, and on a slab with covalent bonds between like atoms, where their signs can mislead. Löwdin's are on another scale, and are too positive by the electrons that their orbitals miss, as their mean shows. Atoms' moments are Hirshfeld's. A slab's gap and edges are those of the whole thin slab at its k-points, surface states and underside included, so they aren't the material's own. Those points omit Γ, so they can overstate even the slab's gap, and serve only to compare states. The dipole is the whole cell's, and is positive where its positive end is on top.", "each": [{"state": "P in the second atomic layer", "formula": "Ge₁₆Si₂₀₇PH₃₂", "forms_relaxed_by_dft": 5, "bonded_neighbours_Å": {"P23": "Si39 2.28, Si38 2.32, Ge11 2.39, Ge7 2.46"}, "loewdin_charges_e": {"P23": 0.04, "mean of all atoms": 0.04}, "moments_muB": {"cell": 1.0, "Ge11": 0.53}, "gap_eV": {"r²SCAN+rVV10": 0.54, "HSE06-D3(BJ)": 0.88}, "band_edges_from_the_vacuum_eV": {"r²SCAN+rVV10": {"highest_filled": -5.04, "lowest_empty": -4.5}, "HSE06-D3(BJ)": {"highest_filled": -5.13, "lowest_empty": -4.25}}, "dipole_e_Å": -0.14, "positions_Å": "Ge7 8.16 3.96 24.81; Ge11 8.41 7.69 24.46; P23 7.80 5.76 23.18; Si38 5.80 5.78 22.00; Si39 9.59 5.77 21.77"}, {"state": "P in the third atomic layer (between the dimer rows)", "formula": "Ge₁₆Si₂₀₇PH₃₂", "forms_relaxed_by_dft": 3, "bonded_neighbours_Å": {"P38": "Si54 2.35, Si58 2.35, Si23 2.35, Si22 2.35"}, "loewdin_charges_e": {"P38": 0.04, "mean of all atoms": 0.04}, "moments_muB": {"cell": 1.0}, "gap_eV": {"r²SCAN+rVV10": 0.15, "HSE06-D3(BJ)": 0.22}, "band_edges_from_the_vacuum_eV": {"r²SCAN+rVV10": {"highest_filled": -4.62, "lowest_empty": -4.47}, "HSE06-D3(BJ)": {"highest_filled": -4.47, "lowest_empty": -4.25}}, "dipole_e_Å": -0.21, "positions_Å": "Si22 3.78 5.89 23.23; Si23 7.76 5.64 23.23; P38 5.77 5.77 21.98; Si54 5.75 3.84 20.63; Si58 5.79 7.69 20.63"}, {"state": "P in the third atomic layer (under a dimer row)", "formula": "Ge₁₆Si₂₀₇PH₃₂", "forms_relaxed_by_dft": 2, "bonded_neighbours_Å": {"P39": "Si59 2.30, Si55 2.30, Si23 2.32, Si24 2.32"}, "loewdin_charges_e": {"P39": 0.05, "mean of all atoms": 0.04}, "moments_muB": {"cell": 1.0, "Ge11": 0.19, "Ge8": 0.18}, "gap_eV": {"r²SCAN+rVV10": 0.2, "HSE06-D3(BJ)": 0.34}, "band_edges_from_the_vacuum_eV": {"r²SCAN+rVV10": {"highest_filled": -4.69, "lowest_empty": -4.49}, "HSE06-D3(BJ)": {"highest_filled": -4.59, "lowest_empty": -4.25}}, "dipole_e_Å": -0.2, "positions_Å": "Si23 7.83 5.68 23.20; Si24 11.38 5.86 23.21; P39 9.61 5.77 21.71; Si55 9.61 3.84 20.45; Si59 9.61 7.69 20.45"}, {"state": "P in the fourth atomic layer (between the dimer rows)", "formula": "Ge₁₆Si₂₀₇PH₃₂", "forms_relaxed_by_dft": 3, "bonded_neighbours_Å": {"P58": "Si75 2.35, Si74 2.36, Si38 2.36, Si42 2.36"}, "loewdin_charges_e": {"P58": 0.03, "mean of all atoms": 0.04}, "moments_muB": {"cell": 1.0}, "gap_eV": {"r²SCAN+rVV10": 0.15, "HSE06-D3(BJ)": 0.21}, "band_edges_from_the_vacuum_eV": {"r²SCAN+rVV10": {"highest_filled": -4.62, "lowest_empty": -4.48}, "HSE06-D3(BJ)": {"highest_filled": -4.47, "lowest_empty": -4.26}}, "dipole_e_Å": -0.29, "positions_Å": "Si38 5.76 5.78 22.01; Si42 5.76 9.60 22.01; P58 5.78 7.69 20.61; Si74 3.90 7.69 19.19; Si75 7.65 7.69 19.19"}, {"state": "P in the fourth atomic layer (under a dimer row)", "formula": "Ge₁₆Si₂₀₇PH₃₂", "forms_relaxed_by_dft": 3, "bonded_neighbours_Å": {"P59": "Si75 2.32, Si76 2.32, Si43 2.33, Si39 2.33"}, "loewdin_charges_e": {"P59": 0.01, "mean of all atoms": 0.04}, "moments_muB": {"cell": 1.0, "Ge8": 0.13, "Ge16": 0.13, "Ge11": 0.11}, "gap_eV": {"r²SCAN+rVV10": 0.17, "HSE06-D3(BJ)": 0.29}, "band_edges_from_the_vacuum_eV": {"r²SCAN+rVV10": {"highest_filled": -4.67, "lowest_empty": -4.5}, "HSE06-D3(BJ)": {"highest_filled": -4.55, "lowest_empty": -4.27}}, "dipole_e_Å": -0.27, "positions_Å": "Si39 9.62 5.78 21.79; Si43 9.62 9.59 21.79; P59 9.61 7.69 20.45; Si75 7.67 7.69 19.19; Si76 11.56 7.69 19.21"}, {"state": "P in the sixth atomic layer", "formula": "Ge₁₆Si₂₀₇PH₃₂", "forms_relaxed_by_dft": 3, "bonded_neighbours_Å": {"P87": "Si102 2.33, Si75 2.34, Si71 2.35, Si103 2.35"}, "loewdin_charges_e": {"P87": 0.03, "mean of all atoms": 0.04}, "moments_muB": {"cell": 1.0}, "gap_eV": {"r²SCAN+rVV10": 0.14, "HSE06-D3(BJ)": 0.22}, "band_edges_from_the_vacuum_eV": {"r²SCAN+rVV10": {"highest_filled": -4.63, "lowest_empty": -4.49}, "HSE06-D3(BJ)": {"highest_filled": -4.48, "lowest_empty": -4.26}}, "dipole_e_Å": -0.48, "positions_Å": "Si71 7.64 3.85 19.19; Si75 7.66 7.68 19.18; P87 7.66 5.76 17.83; Si102 5.77 5.76 16.46; Si103 9.60 5.77 16.51"}, {"state": "P in the ninth atomic layer", "formula": "Ge₁₆Si₂₀₇PH₃₂", "forms_relaxed_by_dft": 3, "bonded_neighbours_Å": {"P139": "Si151 2.34, Si155 2.34, Si122 2.34, Si123 2.35"}, "loewdin_charges_e": {"P139": 0.03, "mean of all atoms": 0.04}, "moments_muB": {"cell": 1.0}, "gap_eV": {"r²SCAN+rVV10": 0.12, "HSE06-D3(BJ)": 0.2}, "band_edges_from_the_vacuum_eV": {"r²SCAN+rVV10": {"highest_filled": -4.64, "lowest_empty": -4.51}, "HSE06-D3(BJ)": {"highest_filled": -4.48, "lowest_empty": -4.28}}, "dipole_e_Å": -0.78, "positions_Å": "Si122 5.77 7.69 15.09; Si123 9.60 7.69 15.13; P139 7.69 7.69 13.75; Si151 7.69 5.77 12.41; Si155 7.69 9.60 12.41"}]}, "notes_on_the_results": {"doubts": ["In the deep reference the dopant's carrier is spread out, while with the dopant in some shallower sites it's trapped on one other atom. Those values include that trapping, which a hybrid tends to favour.", "In the deep reference the dopant's carrier lies mostly on atoms of the surface. So that is no neutral dopant in the bulk, and each value depends on the reference's depth, through the two charges' attraction."]}, "run_times": ["a run of our DFT code that needed more memory, 22 runs (256 atoms): 342 to 2,018 s each on 16 vCPUs (AMD EPYC, Intel Xeon).", "r²SCAN+rVV10 relaxation in our DFT code, with the learned potential PET-MAD choosing the steps, 22 runs (256 atoms): 269 to 2,319 s each on 32 vCPUs (AMD EPYC, Intel Xeon).", "r²SCAN+rVV10 single point in our DFT code, with a search for lower electronic states, 22 runs (256 atoms): 297 to 1,162 s each on 16 vCPUs (AMD EPYC, AMD EPYC 9755, Intel Xeon, Intel Xeon 6975P-C).", "rev-vdW-DF2 single point in our DFT code, with a search for lower electronic states, 7 runs (256 atoms): 293 to 1,578 s each on 16 vCPUs (AMD EPYC, AMD EPYC 9755, Intel Xeon, Intel Xeon 6975P-C).", "RPBE single point in our DFT code, with a search for lower electronic states, 7 runs (256 atoms): 204 to 874 s each on 16 vCPUs (AMD EPYC, Intel Xeon, Intel Xeon 6975P-C).", "HSE06-D3(BJ) single point in our DFT code, with a search for lower electronic states, 3 runs (256 atoms): 1,579 to 2,307 s each on 32 vCPUs (AMD EPYC 9755, Intel Xeon).", "a run of our DFT code that needed more memory, 7 runs (256 atoms): 580 to 1,281 s each on 60 vCPUs (AMD EPYC, Intel Xeon).", "r²SCAN+rVV10 single point in our DFT code, with a search for lower electronic states, 7 runs (256 atoms): 837 to 1,301 s each on 32 vCPUs (AMD EPYC).", "HSE06-D3(BJ) single point in our DFT code, with a search for lower electronic states, 4 runs (256 atoms): 37 to 40 s each on one H100."]}